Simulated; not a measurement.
{"formula": "Sc2Pt3Si5", "space_group": "Cmc2_1", "property": "electric field gradients and quadrupole couplings", "method": {"name": "r²SCAN", "program": "dft", "known_error": "These runs use's own PAW data, which differ from the ground state's."}, "notes": ["The gradients are for atoms at rest. Vzz is the tensor's principal value of largest size. A coupling is the size of eQVzz/h, for the isotope's tabulated quadrupole moment Q (Stone, IAEA, INDC(NDS)-0833, 2021). A site's number counts its element's sites in the structure's order.", "Spin–orbit coupling is left out, which can move the gradients at and beside Pt. In our tests it moved some heavy elements' by next to nothing, and Bi's in Bi₂Se₃ by over half."], "caution": "Some of these results are doubtful; see the notes after them.", "values": {"sites": {"Sc1": {"Vzz_1e21_V_per_m2": -1.32, "asymmetry": 0.24, "isotope": "45Sc", "quadrupole_coupling_size_MHz": 7.0, "highest_NQR_line_MHz": 1.49}, "Sc2": {"Vzz_1e21_V_per_m2": 1.74, "asymmetry": 0.17, "isotope": "45Sc", "quadrupole_coupling_size_MHz": 9.28, "highest_NQR_line_MHz": 1.98}, "Pt1": {"Vzz_1e21_V_per_m2": -6.54, "asymmetry": 0.54, "Vzz_axis": "at 35° to its shortest bond (to Si)"}, "Pt2": {"Vzz_1e21_V_per_m2": -5.44, "asymmetry": 0.19, "Vzz_axis": "along b (towards a neighbouring Si)"}, "Pt3": {"Vzz_1e21_V_per_m2": -14.0, "asymmetry": 0.62, "Vzz_axis": "along a"}, "Si1": {"Vzz_1e21_V_per_m2": 5.03, "asymmetry": 0.16}, "Si2": {"Vzz_1e21_V_per_m2": -3.48, "asymmetry": 0.4}, "Si3": {"Vzz_1e21_V_per_m2": 2.63, "asymmetry": 0.46}, "Si4": {"Vzz_1e21_V_per_m2": -2.05, "asymmetry": 0.39}, "Si5": {"Vzz_1e21_V_per_m2": 1.52, "asymmetry": 0.89}}}, "structure": {"cell": {"a": 4.09, "b": 23.018, "c": 6.702}, "sites": [["Sc", "4a", 0, 0.0198, 0], ["Sc", "4a", 0, 0.3256, -0.0045], ["Pt", "4a", 0, 0.1061, 0.7323], ["Pt", "4a", 0, 0.2768, 0.5453], ["Pt", "4a", 0, 0.4446, 0.777], ["Si", "4a", 0, 0.1025, 0.3634], ["Si", "4a", 0, 0.2053, 0.8242], ["Si", "4a", 0, 0.2126, 0.2438], ["Si", "4a", 0, 0.3829, 0.4697], ["Si", "4a", 0, 0.4523, 0.1572]], "relaxed_in": "r²SCAN", "starting_structure": "a calculated one from the Alexandria database"}, "ground_state": {"method": "r²SCAN", "program": "dft", "energy_above_hull_meV_per_atom": 46, "magnetic_order": "none"}, "notes_on_the_results": {"notes": ["By Löwdin's projections in the DFT code, Pt1's d orbitals hold 8.90 electrons, and dxy + dx²−y² − (dxz + dyz)/2 − dz² is −0.03, with z along the axis of Vzz; Pt2's d orbitals hold 8.87 electrons, and dxy + dx²−y² − (dxz + dyz)/2 − dz² is −0.03, with z along the axis of Vzz; Pt3's d orbitals hold 8.90 electrons, and dxy + dx²−y² − (dxz + dyz)/2 − dz² is −0.02, with z along the axis of Vzz. These counts move charge from anions to cations, so they compare only between sites with like neighbours, and to about 0.03 electron. A positive imbalance makes Vzz more positive, but uneven p orbitals, which aren't counted, often outweigh it.", "The gradient at Pt1, Pt2 and Pt3 is what is left of large parts that cancel.", "At Sc1, Sc2, Si1, Si2, Si3, Si4 and Si5, a coarser mesh of k-points may change the gradient by up to a quarter, or by 0.04 × 10²¹ V/m² where it is small.", "We haven't compared a gradient at Pt1, Pt2 and Pt3 with measurement, so the known error doesn't cover it.", "Where the asymmetry is near 1, Vzz's sign and axis say little."]}, "run_times": {"this_property": ["r²SCAN single point with electric field gradients (20 atoms, 864 k-points): 7.7 min on 4 vCPUs (Intel Xeon).", "r²SCAN single point with electric field gradients on a coarser k-mesh as a check (20 atoms, 336 k-points): 2.2 min on 4 vCPUs (Intel Xeon).", "r²SCAN single point (20 atoms, 336 k-points): 34 s on 16 vCPUs (AMD EPYC).", "Together these used 49 vCPU-minutes."]}}